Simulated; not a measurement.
{"formula": "SrPd2GaGe", "space_group": "P4/nmm", "property": "orbital make-up of the electronic states", "method": {"name": "r²SCAN, with Löwdin's projections of the states", "program": "our DFT code", "known_error": "In our tests on 61 crystals, our DFT code and VASP agreed within 0.05 eV on a centre and 1 point on a share nine times in ten, but another choice of orbitals often changes a share by 10 to 60% of itself, and typically moves a centre by 0.1 eV, or by 0.3 for an early metal's d and 0.7 for a metal's p."}, "notes": ["Our DFT code projects the states on free atoms' orbitals, made orthogonal by Löwdin's method, and our own script averages over energy, so counts and shares are approximate.", "A shell's centre is the mean energy of the middle 80% of its filled states, over all its element's atoms, and its marks are the means around their 10% and 90% points. Its count includes its share of the bonds, so a formally empty shell has one too.", "Energies are from the Fermi level, and states are counted down to −12 eV, or −17 for Ga 4s, Ga 4p, Ge 4s and Ge 4p. A shell may have gaps between its marks, so its centre is a mean and needn't be a level. Weight in a distant band can pull a mark far out, and the centre too.", "Densities of states are of both spins, and are converged to about 5%, except beside narrow peaks and in dips. Those at the Fermi level are averaged over about 0.1 eV, so beside a steep edge they take in its tail.", "The rest of the states lies in shells that aren't named, such as most elements' outer s, or in no orbital, as between the atoms. Most metals' empty p shells aren't projected on, so their neighbours' counts and shares take in part of that weight.", "The empty d shell of Sr is projected on for the shares, and not for the counts.", "The d shell of Sr is wide enough to take in part of the neighbours' states, so its weight at the Fermi level can be too high."], "structure": {"origin_choice": 2, "cell": {"a": 4.369, "c": 10.373}, "sites": [["Sr", "2c", 0.25, 0.25, 0.2476], ["Pd", "2a", 0.75, 0.25, 0], ["Pd", "2c", 0.25, 0.25, 0.631], ["Ga", "2b", 0.75, 0.25, 0.5], ["Ge", "2c", 0.25, 0.25, 0.8768]], "relaxed_in": "r²SCAN", "starting_structure": "a calculated one from the Open Quantum Materials Database"}, "values": {"filled_shells": {"Pd 4d": {"electrons_per_atom": 9.3, "centre_eV": -3.48, "lower_mark_eV": -4.8, "upper_mark_eV": -2.1}, "Ga 4s": {"electrons_per_atom": 1.3, "centre_eV": -6.31, "lower_mark_eV": -8.5, "upper_mark_eV": -1.4}, "Ga 4p": {"electrons_per_atom": 2.2, "centre_eV": -2.83, "lower_mark_eV": -6.6, "upper_mark_eV": -0.3}, "Ge 4s": {"electrons_per_atom": 1.5, "centre_eV": -8.84, "lower_mark_eV": -9.9, "upper_mark_eV": -2.8}, "Ge 4p": {"electrons_per_atom": 3.1, "centre_eV": -3.05, "lower_mark_eV": -5.0, "upper_mark_eV": -0.4}}, "states_at_the_fermi_level_per_eV_per_atom": 0.54, "mean_states_per_eV_per_atom_in_ranges_from_the_fermi_level": {"−1.5 to 0 eV": 0.44, "−0.3 to 0 eV": 0.54, "0 to 0.3 eV": 0.54, "0 to 1.5 eV": 0.42}, "shares_at_the_fermi_level_percent": {"Ga 4p": 26, "Ge 4p": 23, "Pd 4d": 22, "Sr 4d": 19, "Ge 4s": 2, "Ga 4s": 2, "the rest": 7}, "states_at_the_fermi_level_per_eV_per_atom_of_its_element": {"Sr 4d": 0.5, "Pd 4d": 0.3, "Ga 4s": 0.05, "Ga 4p": 0.7, "Ge 4s": 0.056, "Ge 4p": 0.61}}, "ground_state": {"method": "r²SCAN", "program": "our DFT code", "energy_above_hull_meV_per_atom": 25, "magnetic_order": "none"}, "notes_on_the_results": {"notes": ["Within 1.5 eV of the Fermi level the density of states, per eV and atom and averaged over about 0.1 eV, is highest (0.58) at −0.60 eV. Within 1.5 eV of the Fermi level it is lowest (0.28) at −1.10 eV."]}, "run_times": {"this_property": ["Our DFT code, r²SCAN single point with density of states, 2 runs (10 atoms, 256 k-points, 1,575-point k-mesh for the density of states): 17 to 22 s each on 16 vCPUs (AMD EPYC).", "Of these, the runs added for the analysis of the shells (methods run: r²SCAN) used 5.9 vCPU-minutes.", "Of these, the runs added for the analysis of the Fermi level (methods run: r²SCAN) used 4.5 vCPU-minutes.", "A calculation may also rest on runs that weren't added for it."]}}